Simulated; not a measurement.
{"formula": "MnGe3I8", "space_group": "R-3m", "property": "orbital make-up of the electronic states", "method": {"name": "r²SCAN+U+rVV10 (U = 1.7 eV on Mn), with Löwdin's projections of the states", "program": "our DFT code", "known_error": "In our tests on eleven compounds of Cr to Ni, VASP's U, which acts on other orbitals than our DFT code's, gave the d states 1 to 9 points more of the valence edge, in one made the lowest empty state another band's, and moved the d states' centre up by up to 0.4 eV and the anion's p down by up to 0.6 in the five where those were compared, while another choice of orbitals often changes a share by 10 to 60% of itself."}, "notes": ["Our DFT code projects the states on free atoms' orbitals, made orthogonal by Löwdin's method, and our own script averages over energy, so counts and shares are approximate.", "A shell's centre is the mean energy of the middle 80% of its filled states, over all its element's atoms, and its marks are the means around their 10% and 90% points. Its count includes its share of the bonds, so a formally empty shell has one too.", "Energies are from the valence-band top, and states are counted down to −12 eV, or −17 for Ge 4s, Ge 4p and I 5p. A shell may have gaps between its marks, so its centre is a mean and needn't be a level. Weight in a distant band can pull a mark far out, and the centre too.", "The U lowers the filled states of the shell that it acts on and raises the empty ones, so these figures depend on its size.", "The shares of the highest filled and the lowest empty state are means over any states that are degenerate with them. Those within 0.3 eV can differ, since a flatter band nearby can outweigh that state.", "The rest of the states lies in shells that aren't named, such as most elements' outer s, or in no orbital, as between the atoms. Most metals' empty p shells aren't projected on, so their neighbours' counts and shares take in part of that weight.", "These states are calculated without spin–orbit coupling, which would split I 5p.", "The remaining notes are on the crystal's structure and ground state.", "In our tests on five chlorides and bromides, the gap in r²SCAN with a U was up to 1.5 eV too narrow.", "r²SCAN+U+rVV10 can choose the wrong magnetic order, or give one to a crystal that really has none."], "values": {"filled_shells": {"Mn 3d": {"electrons_per_atom": 5.2, "centre_eV": -4.08, "lower_mark_eV": -4.4, "upper_mark_eV": -2.1}, "Ge 4s": {"electrons_per_atom": 2.0, "centre_eV": -6.45, "lower_mark_eV": -9.4, "upper_mark_eV": -0.3}, "Ge 4p": {"electrons_per_atom": 1.9, "centre_eV": null, "lower_mark_eV": null, "upper_mark_eV": -1.9}, "I 5p": {"electrons_per_atom": 5.2, "centre_eV": -2.07, "lower_mark_eV": -4.1, "upper_mark_eV": -0.6}}, "shares_within_0.3_eV_of_the_valence_band_top_percent": {"I 5p": 77, "Ge 4s": 20, "Mn 3d": 1, "Ge 4p": 1, "the rest": 1}, "shares_within_0.3_eV_of_the_conduction_band_bottom_percent": {"Ge 4p": 69, "I 5p": 16, "Mn 3d": 1, "the rest": 14}, "shares_of_the_highest_filled_state_percent": {"I 5p": 76, "Ge 4s": 21, "Mn 3d": 1, "the rest": 1}, "shares_of_the_lowest_empty_state_percent": {"Ge 4p": 74, "I 5p": 8, "the rest": 17}}, "structure": {"cell": {"a": 8.416, "c": 20.736}, "sites": [["Mn", "3a", 0, 0, 0], ["Ge", "9e", 0.5, 0, 0], ["I", "6c", 0, 0, 0.2487], ["I", "18h", 0.163, 0.837, 0.0825]], "relaxed_in": "r²SCAN+U+rVV10 (U = 1.7 eV on Mn)", "starting_structure": "a calculated one from the Alexandria database"}, "ground_state": {"method": "r²SCAN+U+rVV10", "program": "our DFT code", "energy_above_hull_meV_per_atom": 3, "magnetic_order": "antiferromagnetic"}, "notes_on_the_results": {"notes": ["Part of Ge 4p lies far down, among the s bands, which pull its lower mark down to −11.3 eV, and can pull its centre too, which comes out at −3.78 eV, so neither is given as a value.", "The remaining notes are on the crystal's structure and ground state.", "The crystal's relaxation began in space group C2/m with 12 atoms in the primitive cell, and ended within 0.03 Å of the higher symmetry of space group R-3m.", "The spins lie 8.4 Å or more apart and hardly couple, so they would be paramagnetic at all but the lowest temperatures."]}, "run_times": {"this_property": ["Our DFT code, r²SCAN+U+rVV10 single point with density of states (24 atoms, 3×3×3 k-mesh, 245-point k-mesh for the density of states, spin-polarised): 5.5 min on 16 vCPUs (Intel Xeon)."]}}